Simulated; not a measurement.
{"formula": "Rh2B", "space_group": "Fdd2", "property": "plasma frequency and Fermi velocity", "method": {"name": "r²SCAN", "program": "The DFT code and BoltzTraP2 26.3.1", "known_error": "In our tests on 28 metals, its plasma frequencies missed the measured ones by 13% in the median and were mostly too high, most of all in the magnets Fe and FeSn, at 1.7 and 2.6 times the measured."}, "notes": ["BoltzTraP2 interpolated the bands from 1718 irreducible k-points. The sums over the Fermi surface are at 300 K, without spin–orbit coupling. The plasma frequency is Drude's, unscreened. All electrons are taken to have one mean free path λ, which isn't calculated. Correlations that make electrons heavier are left out."], "caution": "The crystal's structure or ground state is in some doubt; see the notes after the results.", "structure": {"cell": {"a": 8.572, "b": 10.001, "c": 6.59}, "sites": [["Rh", "16b", 0.0256, 0.1296, 0], ["Rh", "16b", 0.0703, 0.1158, 0.565], ["B", "16b", 0.0443, 0.2273, 0.2791]], "relaxed_in": "r²SCAN", "starting_structure": "a calculated one from the Alexandria database"}, "values": {"plasma_frequency_eV": 3.17, "rms_fermi_velocity_1e5_m_per_s": 2.3, "resistivity_times_mean_free_path_1e-16_ohm_m2": 12.8, "lowest_plasma_frequency_eV": 2.85, "highest_plasma_frequency_eV": 3.4, "resistivity_times_mean_free_path_along_best_axis_1e-16_ohm_m2": 12.0, "resistivity_times_mean_free_path_along_worst_axis_1e-16_ohm_m2": 13.5}, "ground_state": {"method": "r²SCAN", "program": "dft", "energy_above_hull_meV_per_atom": 15, "magnetic_order": "none"}, "notes_on_the_results": {"notes": ["The plasma frequency is 3.40 eV along a, 3.22 along c and 2.85 along b, with a root mean square of 3.17. On their own k-mesh, these sums have 0.85 states per eV and atom at the Fermi level.", "The resistivity times λ is 12.0 × 10⁻¹⁶ Ω m² along a, 13.0 along c and 13.5 along b, with a harmonic mean of 12.8.", "The remaining notes are on the crystal's structure and ground state.", "The crystal lies 15 meV per atom above another structure of this formula, one from our own calculations in space group P2_1/m."]}, "run_times": {"this_property": ["r²SCAN single point with band energies, 8 runs (12 atoms, 288 k-points): from 13 s (bands at 106 k-points) to 67 s (bands at 859 k-points) on 16 vCPUs (Intel Xeon), summing to 4.9 min.", "BoltzTraP2, band interpolation and Boltzmann transport, 4 runs (12 atoms, 8 bands): from 4 s (106 irreducible k-points) to 16 s (1,718 irreducible k-points) on 4 vCPUs (Intel Xeon), summing to 30 s.", "Together these used 81 vCPU-minutes."]}}